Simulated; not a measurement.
{"formula": "NiB", "space_group": "Cmcm", "property": "relaxed structure and ground state", "method": {"name": "LAK", "program": "VASP 6.6.1", "in_general": "The crystal is relaxed with density functional theory in VASP, a plane-wave PAW code, using LAK, a meta-GGA functional, with spin. DFT starts from a learned potential's guess (PET-MAD or PET-OMat) where that lies near the starting structure, and from the starting structure too where the guess goes far. A few collinear magnetic orders are tried wherever a moment survives, and the relaxation keeps the starting symmetry unless such an order lowers it. All this is at 0 K, for perfectly ordered crystals, without zero-point energy, spin–orbit coupling, a Hubbard U or long-range dispersion forces. VASP gives the energies, forces and stresses, and our own optimiser moves the atoms and the cell, with the stress corrected for the finite cutoff."}, "values": {"volume_Å3_per_atom": 8.18, "density_g_per_cm3": 7.05, "formation_energy_eV_per_atom": -0.179, "band_gap_eV": 0.0, "magnetic_order": "none"}, "structure": {"cell": {"a": 2.986, "b": 7.382, "c": 2.969}, "sites": [["Ni", "4c", 0, 0.1472, 0.25], ["B", "4c", 0, 0.4341, 0.25]], "relaxed_in": "LAK", "starting_structure": "a measured one from the Crystallography Open Database", "before_relaxation": {"space_group": "Cmcm", "cell": {"a": 2.925, "b": 7.396, "c": 2.966}, "sites": [["Ni", "4c", 0, 0.146, 0.25], ["B", "4c", 0, 0.44, 0.25]]}}, "measured": ["Measured at an unlisted temperature: a = 2.925 Å, b = 7.396 Å and c = 2.966 Å (Wyckoff, Crystal Structures, volume 1, 1963; COD 9008947). The relaxed volume is 2.0% larger. In the measured cell, the relaxed fractional coordinates put every atom within 0.05 Å of its measured place."], "notes_on_the_results": {"notes": ["Relaxed NiB: space group Cmcm, 4 atoms in the primitive cell, 8.18 Å³ per atom, 7.05 g/cm³", "Neighbours: Ni has 7 B (1 at 2.12, 2 at 2.17 and 4 at 2.19 Å) and 6 Ni (4 at 2.60 and 2 at 2.63 Å). B has 2 B at 1.77 Å (114° apart) and 7 Ni (1 at 2.12, 2 at 2.17 and 4 at 2.19 Å).", "Formation energy: −0.179 eV per atom, from ferromagnetic fcc Ni (space group Fm-3m) and α-rhombohedral B (space group R-3m).", "Magnetism: no moments. No lower state came from starting with parallel spins.", "Band gap (LAK): none, so it is a metal. The density of states at the Fermi level, averaged over about 0.1 eV, is 0.26 per eV per atom."]}, "run_times": {"this_calculation": ["VASP, LAK single point, 3 runs (4 atoms, light settings): from 37 s (864 k-points) to 81 s (864 k-points, spin-polarised) on 4 vCPUs (Intel Xeon), summing to 2.6 min.", "The learned potential PET-OMat, finite-difference Hessian to precondition DFT's relaxation, 2 runs (4 atoms): 6 to 7 s each on 4 vCPUs (AMD EPYC).", "VASP, LAK relaxation (4 atoms, 560 k-points, 5 steps): 3.2 min on 4 vCPUs (Intel Xeon).", "VASP, LAK relaxation (4 atoms, 3,600 k-points, 4 steps): 5.2 min on 16 vCPUs (AMD EPYC).", "VASP, LAK single point with band energies (4 atoms, 1,440 k-points, bands at 518 k-points): 1.8 min on 16 vCPUs (Intel Xeon).", "Together these used 2.3 vCPU-hours."]}}